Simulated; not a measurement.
{"material": "amorphous SiO₂/largely crystalline HfO₂ with an oxide layer of 50% Na and 50% Zr", "family": "dipole layers between amorphous silica and largely crystalline hafnia", "design": {"dopant": "Zr", "codopant": "Na", "share": 50}, "added_cations_1e14_per_cm2": {"Na": 3.63, "Zr": 3.63}, "method": "Learned potentials made this structure. NEP89 quenched the two films, and PET-MAD relaxed them, and then, with every mass set to 25 u, melted the middle of the stack at 5000 K, held it at 3200 K for 4.5 ps, cooled it to 1400 K in 9 ps and then to 100 K, and relaxed it. r²SCAN at 500 eV (PAW, Γ point, dipole correction) then relaxed it for up to 12 steps, towards 0.12 eV/Å. Atoms tagged 0 stayed where the potentials put them, and those tagged 2 moved as one body. The undoped stacks' and crystalline oxides' values were calculated beforehand in the DFT code, with the same PAW files. A threshold shift is the vacuum step of a blank, which is the same stack with a layer of HfO₂, less this stack's.", "check_against_measurements": "This method missed its check: for six elements, differences between mean shifts were 0.32 V off, where 0.25 was allowed and predicting no change gives 0.44. That supports a large change's direction, and not its size. The other quantities are unchecked. No measured shift was compared for Na. No measured shift was compared for Zr.", "limits": "There is no silicon channel, gate metal or fixed charge, and the layer was put at the interface by hand. The potentials have no explicit long-range electrostatics. PET-MAD's energies favour large dipoles more than r²SCAN's do, so it probably exaggerates differences between layers. The slab's free faces can set its gap. The melt's height is fixed by an assumed volume for each oxide, which the added thickness mostly repeats.", "note": "This is one small glass. Its step scatters from glass to glass by 0.6 to 1.2 V, depending on the layer, so only the mean of many is a prediction. A state's shares are as the DFT code divides it among the atoms, and another division would give other shares.", "zero_of_the_shifts": "The blank only adds HfO₂ to HfO₂, which should shift nothing, yet its vacuum step lies 0.26 ± 0.05 V from that of the stack with no layer, for an unknown cause. So the zero of these shifts is unsure by about that much, and those from the blank were mostly more negative than the measured ones.", "threshold_shift_of_all_cells_V": {"mean": -0.966, "standard_error": 0.083, "cells": 127, "mean_from_the_stack_with_no_layer": -0.701}, "r2SCAN": {"vacuum_step_hafnia_less_silica_eV": -1.439, "slab_gap_eV": 3.934, "highest_filled_state_shares": {"O": 0.94, "Si": 0.0, "Hf": 0.05, "Na": 0.0, "Zr": 0.0}, "lowest_empty_state_shares": {"O": 0.44, "Si": 0.0, "Hf": 0.56, "Na": 0.0, "Zr": 0.0}, "threshold_shift_V": -0.505, "largest_force_left_eV_per_angstrom": 0.058, "dopants": {"Na": {"effective_coordination_number": 5.03, "oxygen_bond_angstrom": 2.467, "share_of_its_oxygens_on_Si": 0.52, "share_of_its_oxygens_on_Hf": 0.52}, "Zr": {"effective_coordination_number": 5.52, "oxygen_bond_angstrom": 2.078, "share_of_its_oxygens_on_Si": 0.39, "share_of_its_oxygens_on_Hf": 0.56}}, "Si_O_Si_bridges": 42, "oxygens_on_one_Si": 12, "O_O_bonds": 0}, "structure_from_the_learned_potentials": {"cell_angstrom": [10.5, 10.5, 29.0], "elements": "O O O O O Si Si O Si Si Si Si O O O O O O Si O O O Si O Si Si O Si Si O O O O O O Si O O O O Si O O O O Si Si Si O O O Si Si Si O O O O O O O Si O O O Si O O Si Si O O Hf Hf O Hf Hf O Hf O O O O O Hf O O O O Hf O O Hf Hf Hf Hf Hf O Hf O O Hf Hf O O O O O O O O Hf O O Hf O Hf O O O O O Hf O O Hf O O O O O Hf O O O O Hf O Hf O O O Hf O O Na Na Na O O O O Zr O Zr O Zr Na O O Zr O", "tags": "111000101010110100111100010011000101110011101011010100111101110001110000212121122211121111122121111122212111222222222221211111122122211121121222111111111111111111", "positions_angstrom": [[7.778, 0.464, 10.323], [1.457, 8.148, 10.108], [10.178, 5.878, 13.869], [3.056, 2.138, 5.427], [9.836, 2.84, 7.72], [6.588, 8.017, 8.676], [8.702, 6.076, 14.531], [6.633, 6.939, 7.472], [2.943, 8.233, 9.52], [5.746, 5.693, 6.984], [5.271, 2.576, 11.391], [9.728, 3.36, 6.165], [9.697, 9.25, 10.463], [2.262, 6.055, 13.174], [7.892, 8.933, 8.522], [2.892, 10.192, 13.051], [4.562, 0.267, 6.594], [6.863, 2.815, 7.66], [5.356, 7.693, 11.438], [1.009, 2.715, 12.33], [6.728, 2.29, 12.101], [6.405, 7.468, 10.198], [1.737, 2.535, 6.261], [1.404, 1.349, 7.337], [3.181, 6.99, 6.84], [0.291, 5.223, 10.205], [0.522, 5.616, 8.669], [4.098, 9.515, 7.461], [0.093, 7.97, 10.931], [3.54, 2.318, 13.631], [2.936, 9.624, 8.612], [5.341, 8.984, 8.35], [10.031, 4.957, 6.291], [0.447, 8.077, 12.52], [1.696, 6.51, 6.439], [10.418, 2.604, 11.125], [3.952, 8.153, 10.778], [9.948, 6.521, 10.733], [3.284, 7.019, 8.474], [5.412, 4.876, 8.346], [3.951, 0.868, 13.054], [0.48, 1.675, 9.889], [4.354, 3.844, 11.699], [1.871, 3.975, 7.029], [8.176, 4.873, 15.455], [6.883, 3.196, 6.065], [0.949, 6.874, 13.594], [6.044, 5.891, 13.687], [3.531, 8.483, 6.338], [1.348, 7.706, 14.893], [0.426, 2.668, 5.305], [6.412, 9.805, 13.622], [5.512, 3.273, 8.46], [0.095, 1.511, 8.292], [1.672, 4.852, 10.903], [5.455, 2.293, 15.998], [9.803, 3.95, 10.503], [7.612, 6.174, 13.3], [6.562, 4.777, 5.936], [7.742, 0.004, 12.973], [9.312, 1.763, 11.97], [8.711, 10.014, 9.377], [9.449, 0.382, 8.195], [4.343, 6.039, 6.26], [8.344, 2.953, 5.457], [7.822, 1.145, 11.81], [5.716, 2.66, 9.871], [5.899, 8.823, 12.464], [0.892, 5.282, 7.131], [4.426, 1.811, 6.218], [4.299, 2.592, 7.641], [5.72, 2.302, 5.37], [7.326, 1.824, 23.265], [10.464, 1.195, 19.993], [2.073, 0.681, 23.684], [9.078, 1.849, 17.153], [3.825, 1.831, 23.265], [5.64, 9.774, 20.082], [5.01, 10.491, 16.304], [2.07, 5.934, 23.692], [0.323, 3.084, 21.686], [9.073, 8.374, 23.634], [5.908, 9.012, 17.541], [5.66, 4.401, 14.179], [3.685, 2.58, 19.563], [5.578, 0.68, 23.688], [0.616, 2.212, 16.527], [5.302, 7.131, 19.744], [5.269, 0.418, 13.953], [7.232, 3.212, 19.505], [9.064, 2.348, 19.351], [0.32, 5.61, 21.878], [3.821, 7.084, 23.262], [3.54, 2.973, 15.71], [9.074, 9.742, 22.156], [7.188, 6.4, 19.708], [7.346, 9.739, 19.041], [5.607, 2.074, 19.436], [6.367, 4.181, 16.136], [10.432, 0.509, 18.171], [9.071, 5.932, 23.695], [0.322, 1.827, 23.265], [5.574, 9.745, 22.159], [1.892, 1.63, 19.666], [5.573, 5.936, 23.692], [2.166, 9.497, 20.03], [8.656, 7.442, 15.447], [3.074, 4.482, 19.585], [7.326, 0.359, 21.867], [5.572, 3.123, 23.639], [9.074, 3.119, 23.648], [2.072, 9.748, 22.156], [2.07, 8.375, 23.628], [0.322, 8.336, 21.675], [7.324, 7.081, 23.264], [0.322, 0.362, 21.87], [9.073, 4.491, 22.173], [7.332, 3.082, 21.686], [5.569, 8.377, 23.634], [3.078, 0.925, 15.757], [3.824, 8.336, 21.676], [6.497, 5.896, 17.685], [4.332, 5.68, 18.604], [3.269, 7.268, 18.18], [3.881, 10.488, 18.068], [6.927, 7.621, 16.494], [8.023, 7.884, 18.561], [7.328, 8.331, 21.678], [3.822, 5.609, 21.879], [8.942, 1.993, 15.171], [3.826, 0.362, 21.872], [5.573, 4.497, 22.17], [2.075, 3.122, 23.64], [7.748, 0.404, 17.509], [8.512, 4.885, 19.93], [3.131, 2.602, 17.635], [0.321, 7.083, 23.262], [4.013, 9.029, 15.494], [3.914, 8.825, 19.348], [9.072, 0.676, 23.686], [9.09, 10.073, 20.107], [7.325, 5.608, 21.878], [2.07, 4.495, 22.169], [3.825, 3.084, 21.683], [5.186, 6.4, 12.399], [3.412, 6.775, 15.686], [0.46, 8.498, 18.805], [1.032, 0.041, 11.913], [1.476, 9.548, 16.818], [5.822, 4.672, 19.974], [4.459, 1.166, 11.541], [1.907, 3.781, 14.662], [0.306, 2.263, 14.539], [4.386, 4.722, 16.709], [2.134, 9.562, 14.95], [5.8, 6.716, 15.106], [1.933, 0.803, 17.594], [9.176, 9.713, 14.802], [6.772, 9.367, 15.131], [0.594, 0.367, 14.251], [2.585, 4.135, 12.614], [7.575, 3.241, 17.504]]}, "structure_after_r2SCAN": {"cell_angstrom": [10.5, 10.5, 29.0], "elements": "O O O O O Si Si O Si Si Si Si O O O O O O Si O O O Si O Si Si O Si Si O O O O O O Si O O O O Si O O O O Si Si Si O O O Si Si Si O O O O O O O Si O O O Si O O Si Si O O Hf Hf O Hf Hf O Hf O O O O O Hf O O O O Hf O O Hf Hf Hf Hf Hf O Hf O O Hf Hf O O O O O O O O Hf O O Hf O Hf O O O O O Hf O O Hf O O O O O Hf O O O O Hf O Hf O O O Hf O O Na Na Na O O O O Zr O Zr O Zr Na O O Zr O", "tags": "111000101010110100111100010011000101110011101011010100111101110001110000212121122211121111122121111122212111222222222221211111122122211121121222111111111111111111", "positions_angstrom": [[7.734, 0.482, 10.311], [1.415, 8.13, 10.06], [10.127, 6.021, 13.96], [3.056, 2.138, 5.427], [9.836, 2.84, 7.72], [6.588, 8.017, 8.676], [8.656, 6.253, 14.622], [6.633, 6.939, 7.472], [2.913, 8.235, 9.511], [5.746, 5.693, 6.984], [5.222, 2.658, 11.398], [9.728, 3.36, 6.165], [9.683, 9.301, 10.467], [2.221, 6.133, 13.228], [7.892, 8.933, 8.522], [2.77, 10.357, 13.104], [4.562, 0.267, 6.594], [6.863, 2.815, 7.66], [5.321, 7.779, 11.44], [0.959, 2.772, 12.331], [6.688, 2.354, 12.086], [6.382, 7.517, 10.214], [1.737, 2.535, 6.261], [1.404, 1.349, 7.337], [3.181, 6.99, 6.84], [0.232, 5.268, 10.203], [0.522, 5.616, 8.669], [4.098, 9.515, 7.461], [0.062, 7.999, 10.907], [3.496, 2.46, 13.665], [2.936, 9.624, 8.612], [5.341, 8.984, 8.35], [10.031, 4.957, 6.291], [0.426, 8.117, 12.488], [1.696, 6.51, 6.439], [10.39, 2.646, 11.114], [3.905, 8.184, 10.78], [9.874, 6.57, 10.692], [3.284, 7.019, 8.474], [5.412, 4.876, 8.346], [3.861, 1.003, 13.075], [0.47, 1.711, 9.887], [4.31, 3.934, 11.691], [1.871, 3.975, 7.029], [8.094, 5.07, 15.549], [6.883, 3.196, 6.065], [0.914, 6.974, 13.624], [6.035, 6.03, 13.713], [3.531, 8.483, 6.338], [1.307, 7.852, 14.892], [0.426, 2.668, 5.305], [6.32, 9.917, 13.626], [5.512, 3.273, 8.46], [0.095, 1.511, 8.292], [1.598, 4.944, 10.952], [5.311, 2.456, 16.024], [9.76, 3.983, 10.484], [7.598, 6.368, 13.362], [6.562, 4.777, 5.936], [7.667, 0.092, 12.984], [9.268, 1.796, 11.93], [8.685, 10.037, 9.376], [9.449, 0.382, 8.195], [4.343, 6.039, 6.26], [8.344, 2.953, 5.457], [7.769, 1.197, 11.789], [5.674, 2.68, 9.879], [5.804, 8.953, 12.449], [0.892, 5.282, 7.131], [4.426, 1.811, 6.218], [4.299, 2.592, 7.641], [5.72, 2.302, 5.37], [7.132, 2.048, 23.298], [10.3, 1.414, 20.026], [1.879, 0.904, 23.717], [8.937, 2.065, 17.185], [3.631, 2.055, 23.297], [5.458, 9.982, 20.11], [4.881, 10.661, 16.327], [1.876, 6.158, 23.725], [0.129, 3.308, 21.718], [8.879, 8.598, 23.666], [5.8, 9.207, 17.554], [5.681, 4.521, 14.162], [3.525, 2.787, 19.603], [5.384, 0.904, 23.72], [0.494, 2.373, 16.547], [5.126, 7.333, 19.788], [5.179, 0.534, 13.97], [7.08, 3.434, 19.536], [8.911, 2.58, 19.386], [0.126, 5.833, 21.91], [3.627, 7.308, 23.295], [3.392, 3.119, 15.761], [8.88, 9.966, 22.188], [7.018, 6.629, 19.77], [7.166, 9.958, 19.056], [5.46, 2.291, 19.479], [6.242, 4.358, 16.142], [10.282, 0.724, 18.22], [8.877, 6.156, 23.728], [0.128, 2.051, 23.298], [5.38, 9.969, 22.192], [1.738, 1.843, 19.727], [5.379, 6.16, 23.724], [1.985, 9.702, 20.035], [8.598, 7.62, 15.535], [2.95, 4.69, 19.567], [7.132, 0.583, 21.9], [5.378, 3.346, 23.672], [8.88, 3.343, 23.68], [1.878, 9.972, 22.188], [1.876, 8.599, 23.661], [0.128, 8.559, 21.708], [7.13, 7.305, 23.297], [0.128, 0.586, 21.902], [8.879, 4.715, 22.205], [7.138, 3.306, 21.719], [5.375, 8.6, 23.667], [2.935, 1.083, 15.8], [3.63, 8.56, 21.709], [6.338, 6.103, 17.734], [4.202, 5.887, 18.589], [3.148, 7.471, 18.166], [3.734, 10.639, 18.085], [6.843, 7.793, 16.548], [7.87, 8.097, 18.606], [7.134, 8.555, 21.71], [3.628, 5.832, 21.912], [8.814, 2.18, 15.201], [3.632, 0.586, 21.904], [5.379, 4.72, 22.202], [1.881, 3.346, 23.672], [7.624, 0.601, 17.517], [8.346, 5.116, 19.985], [2.99, 2.758, 17.685], [0.127, 7.307, 23.294], [3.898, 9.189, 15.533], [3.743, 9.004, 19.385], [8.878, 0.899, 23.718], [8.89, 10.308, 20.142], [7.131, 5.832, 21.911], [1.876, 4.719, 22.201], [3.631, 3.308, 21.715], [5.173, 6.504, 12.422], [3.349, 6.929, 15.652], [0.241, 8.697, 18.824], [0.874, 0.084, 12.002], [1.304, 9.727, 16.855], [5.665, 4.896, 20.003], [4.379, 1.267, 11.563], [1.791, 3.878, 14.653], [0.183, 2.395, 14.561], [4.256, 4.88, 16.703], [2.013, 9.728, 15.01], [5.745, 6.822, 15.148], [1.792, 0.964, 17.662], [9.034, 9.899, 14.921], [6.67, 9.468, 15.132], [0.446, 0.492, 14.288], [2.535, 4.221, 12.625], [7.421, 3.435, 17.538]]}, "run_times": ["melt and quench of 2 cells with the learned potential PET-MAD, 64 runs (162 atoms): 2,088 to 6,656 s each on 4 vCPUs (AMD EPYC, Intel Xeon).", "r²SCAN relaxation, 127 runs (162 atoms): 109 to 982 s each on 16 vCPUs (AMD EPYC, Intel Xeon).", "HSE06 single point, 4 runs (162 atoms): 477 to 1,001 s each on 16 vCPUs (AMD EPYC, Intel Xeon)."]}